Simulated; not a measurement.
{"formula": "HgBeTe2", "space_group": "I-42d", "property": "point defect", "of": {"defect": "Te vacancy"}, "method": {"name": "DD-RSH-CAM supercell at one k-point, with the atoms held where r²SCAN+rVV10 left them after a search in PBEsol, and corrected for its size", "program": "VASP 6.6.1, with our DFT code for the band gap and the permittivities, and pydefect 0.10.1 for the correction", "known_error": "Seven anion vacancies' levels were 0.2 eV from measured ones on average."}, "notes": ["Charges from +2 to −2 were calculated, in a supercell of 48 atoms whose images lie 11.3 Å apart. There, at one mean-value k-point, away from Γ, VASP relaxed 16 defect structures with PBEsol, and then, with r²SCAN+rVV10, the best at each charge that the defect held. A relaxation stops, often at its first step in the second functional, once it is predicted to gain under 4 meV more in the first or 8 meV in the second, and that gain is counted. One that runs out of steps may have up to 50 meV left. The size correction (after Kumagai and Oba) uses a static permittivity of 14.5 to 15.0 by axis.", "Only the nearest neighbours are listed, so longer bonds may be left out.", "The remaining notes are on the crystal's structure and ground state.", "The gap in r²SCAN+rVV10 is typically 20 to 30% too narrow, by our tests.", "With spin–orbit coupling a gap in r²SCAN+rVV10 is usually too narrow, so it needn't be nearer the real one than the gap without."], "structure": {"cell": {"a": 6.127, "c": 11.804}, "sites": [["Hg", "4a", 0, 0, 0], ["Be", "4b", 0, 0, 0.5], ["Te", "8d", 0.3021, 0.25, 0.125]], "relaxed_in": "r²SCAN+rVV10", "starting_structure": "a calculated one from the Alexandria database"}, "values": {"host_band_gap_eV": 2.12, "stable_charges": [2, 0, -2], "transition_levels": [{"charges": "+2/0", "above_valence_band_eV": 0.58, "below_conduction_band_eV": 1.54}, {"charges": "0/-2", "above_valence_band_eV": 1.16, "below_conduction_band_eV": 0.96}]}, "ground_state": {"method": "r²SCAN+rVV10", "program": "our DFT code", "energy_above_hull_meV_per_atom": 13, "magnetic_order": "none"}, "notes_on_the_results": {"notes": ["VASP then ran DD-RSH-CAM on five of the defect's structures and on the perfect cell, with the atoms held. Those are the states that were stable in r²SCAN or might become so, and the hybrid hasn't tested any other charge. The valence-band top is the perfect cell's highest level, moved by r²SCAN's step from its k-point to the true top, and the gap of 2.1 eV is DD-RSH-CAM's by our DFT code. These values leave out spin–orbit coupling, which narrows the ground state's gap by 0.27 eV. DD-RSH-CAM's share of exact exchange falls from 100% at short range to 11% at long range, which is the inverse of the crystal's electronic permittivity, and is half way between at 0.4 Å.", "As the Fermi level rises through the gap, the defect's charge goes from +2 to 0, then −2. (+2/0) lies 0.58 eV above the valence-band top and 1.54 eV below the conduction-band bottom. It takes more than one electron at once (negative U), and there the charge +1 lies 0.50 eV higher. (0/−2) lies 1.16 eV above the valence-band top and 0.96 eV below the conduction-band bottom. It takes more than one electron at once (negative U), and there the charge −1 lies 0.38 eV higher.", "Counting from the valence-band top, the study from r²SCAN+rVV10's energies, in HSE06's gap of 1.9 eV, has (+2/0) at 0.34 eV; (0/−2) at 0.89 eV. That puts (+2/0) 1.57 eV and (0/−2) 1.02 eV below HSE06's conduction-band bottom.", "At a charge of +2, its 2 nearest Be (at first 2.45 Å away) move about 0.6 Å outwards, and its 2 nearest Hg (at first 2.82 Å away) move about 0.55 Å outwards. At a charge of 0, one Hg atom nearby moves 1.1 Å towards the site, and then has 1 Hg at 2.75 Å and 3 Te at 3.09 to 3.23 Å, while one other Hg atom moves 0.7 Å towards the site. At a charge of −2, one Hg atom nearby moves 2.0 Å towards the site, and then has 1 Be at 2.44 Å and 1 Hg at 3.02 Å, while one other Hg atom moves 1.9 Å towards the site."]}, "run_times": {"this_property": ["Our DFT code, r²SCAN DFPT permittivity and Born charges with their ground state (8 atoms, 5×5×5 k-mesh, 7×7×7 k-mesh for the density and further k-points of its own for the field's response): 41 s on 16 vCPUs (AMD EPYC).", "Our DFT code, RPA@r²SCAN dielectric matrix at one q-point with its ground state (8 atoms, 4 k-points, 924 empty bands, 150 eV screening cutoff): 22 s on 16 vCPUs (AMD EPYC).", "Our DFT code, DD-RSH-CAM single point (8 atoms, 75 k-points): 51 s on 16 vCPUs (AMD EPYC).", "Our DFT code, DD-RSH-CAM's screened stand-in single point with band energies (8 atoms, 75 k-points, bands at 3 k-points): 77 s on 16 vCPUs (AMD EPYC).", "Our DFT code, r²SCAN single point, 2 runs (8 atoms): 9 s (75 k-points) and 15 s (200 k-points) on 4 vCPUs (AMD EPYC).", "Our DFT code, r²SCAN single point with band energies, 3 runs (8 atoms): from 8 s (5×5×5 k-mesh, bands at 4 k-points) to 14 s (75 k-points, bands at 19 k-points) on 4 vCPUs (AMD EPYC), summing to 36 s.", "Our DFT code, HSE06 single point with band energies (8 atoms, 75 k-points, bands at 3 k-points): 49 s on 16 vCPUs (AMD EPYC).", "Our DFT code, r²SCAN DFPT Γ-point phonons, permittivity and Born charges with their ground state (8 atoms, 5×5×5 k-mesh, 7×7×7 k-mesh for the density and further k-points of its own for the field's response): 84 s on 16 vCPUs (AMD EPYC).", "pydefect, finite-size charge corrections, 19 runs: 2 to 3 s each on 4 vCPUs (AMD EPYC), summing to 51 s.", "Its runs, timed or not, include those on the perfect crystal, and the semilocal search for the defect's structures."]}}